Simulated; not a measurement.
{"formula": "Ho(OH)2Cl", "space_group": "P2_1/m", "property": "band gap's change with temperature", "method": {"name": "the non-adiabatic theory of Allen, Heine and Cardona, with r²SCAN's electrons and harmonic phonons from displaced atoms in a supercell", "program": "VASP 6.6.1, with our DFT code for the Born charges and the electronic permittivity; UPET 0.3.1 for the learned potentials; phonopy 4.13.0 to test the phonons; and our own scripts for the force constants, the longest polar waves and Fröhlich's estimate", "known_error": "In our tests on tetrahedral group IV, III–V and II–VI semiconductors, 12 slopes near 300 K were typically 12% off measurement, mostly too gentle, and 15 zero-point shifts 40% off (most against the values in Miglio et al., arXiv:2011.12765), mostly too large in size, but other crystals may err far more: in LiH the method missed nearly all of the gap's measured fall from 0 to 300 K."}, "notes": ["Each shift, and each change of the cell, is from the static crystal, whose atoms are at rest. A band edge's shift is positive upward in energy. The edges' wave vectors are the ground state's, and a real or warm crystal may order its valleys otherwise. Excitons, spin–orbit coupling and the phonons' anharmonicity are left out.", "Any expansion would have been doubtful here, as the learned potential that gives it has no dispersion, which layers, chains and molecules need.", "The phonons were calculated in one supercell, of 144 atoms and with one wave vector for its electrons, and interpolated to a mesh of 12×20×12, with a correction for longer polar waves.", "A broadening of the levels by 20 meV leaves the polar phonons' part of the slope unsure by about 20%, and usually too steep.", "Those runs hold the 4f electrons of Ho in the core.", "The vibrations are calculated without rVV10, in the cell that was relaxed with it.", "In our tests on layered HfS₂ and MoSe₂, the gap's fall from 0 to 300 K at a fixed lattice was a fifth and a half of the measured one (PMC9502516 and PMC8978178), and the expansion made both misses larger.", "Fröhlich's binding, αħω, is what the field of the polar phonons alone would give a carrier at its band edge, and is only for comparison. Its mass is the square of the mean of √m over directions and over the edge's bands, a polar phonon's energy from the edge.", "The remaining notes are on the crystal's structure and ground state.", "Ho is calculated as trivalent, with its 4f electrons held in the core, so their moment and levels are left out. Its PAW file is pslibrary's, regenerated with an added f projector that was set by agreement with VASP.", "The gap in r²SCAN+rVV10 is usually too narrow, but the 4f levels that are left out, above all Pr's and Tb's, can really lie inside a wide gap, and make the real one narrower still."], "caution": "Some of these results are doubtful; see the notes after them.", "structure": {"cell": {"a": 6.112, "b": 3.578, "c": 6.561, "beta": 106.97}, "sites": [["Ho", "2e", 0.2132, 0.25, 0.3863], ["O", "2e", 0.0506, 0.25, 0.6614], ["O", "2e", 0.6039, 0.25, 0.4095], ["H", "2e", 0.1496, 0.25, 0.8067], ["H", "2e", 0.6236, 0.25, 0.2683], ["Cl", "2e", 0.7321, 0.25, 0.9297]], "relaxed_in": "r²SCAN+rVV10", "starting_structure": "a measured one from the Crystallography Open Database"}, "values": {"slope_at_300_K_meV_per_K": null, "zero_point_shift_meV": null, "shift_at_300_K_meV": null, "change_from_0_to_300_K_meV": null, "band_gap_at_300_K_in_r²SCAN+rVV10_eV": null, "by_vibrations_at_a_fixed_lattice": {"slope_at_300_K_meV_per_K": -0.73, "zero_point_shift_meV": -398, "shift_at_300_K_meV": -522}, "valence_edge_at_a_fixed_lattice": {"at": "Γ", "slope_at_300_K_meV_per_K": 0.48, "zero_point_shift_meV": 233, "shift_at_300_K_meV": 318}, "conduction_edge_at_a_fixed_lattice": {"at": "Γ", "slope_at_300_K_meV_per_K": -0.24, "zero_point_shift_meV": -165, "shift_at_300_K_meV": -204}, "frohlich_coupling": {"hole": 4.6, "electron": 3.5}, "frohlich_binding_meV": {"hole": 214, "electron": 163}, "frohlich_mass_m_e": {"hole": 1.7, "electron": 0.99}, "mean_electronic_permittivity": 3.3, "mean_static_permittivity": 9.8, "mean_polar_phonon_meV": 47, "mean_phonon_meV": 92, "rms_displacement_along_one_axis_pm": {"H": {"0 K": 13.8, "300 K": 16.1}, "O": {"0 K": 5.7, "300 K": 8.7}, "Cl": {"0 K": 5.7, "300 K": 10.6}, "Ho": {"0 K": 3.2, "300 K": 7.9}}}, "ground_state": {"method": "r²SCAN+rVV10", "program": "our DFT code", "energy_above_hull_meV_per_atom": 0, "band_gap_eV": 5.24, "magnetic_order_without_4f_moments": "none"}, "notes_on_the_results": {"notes": ["Relaxed again for the vibrations, in the same cell, the atoms move by up to 0.01 Å.", "The thermal expansion is left out, since in the learned potential PET-OMat, which relaxes the structure in place of DFT, some modes change so steeply with strain that the approximation fails by 300 K, as it does near a soft mode or in a very anharmonic crystal.", "Taken at face value it gives a mean linear coefficient of −22.6 × 10⁻⁶/K.", "Without the expansion there are no totals, and the values at a fixed lattice aren't those of a real crystal.", "Halving that mesh moves the shifts at 0 and 300 K by 31 and 11 meV, and the slope by 0.09 meV/K.", "In VASP's runs for the vibrations, the gap between the wave vectors of the ground state's edges is 5.29 eV before any shift.", "The modes that slide and bend the layers are therefore rough, and so is the slope, which they feed."]}, "run_times": {"this_property": ["Our DFT code, r²SCAN single point (12 atoms, 72 k-points): 9 s on 4 vCPUs (Intel Xeon).", "Our DFT code, r²SCAN DFPT permittivity and Born charges with their ground state (12 atoms, 72 k-points, 288-point k-mesh for the field's response in a reduced basis, 576-point k-mesh for the sum of the electric susceptibility): 62 s on 16 vCPUs (AMD EPYC).", "The learned potential PET-OMat, relaxation, and quasi-harmonic phonons in supercells (12-atom unit cell): 3.8 min on 4 vCPUs (AMD EPYC)."]}}